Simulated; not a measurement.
{"material": "amorphous Ni₅₀B₂₅W₁₇Ta₈", "nominal_atomic_percent": {"B": 25.0, "Ni": 50.0, "Ta": 8.0, "W": 17.0}, "how_its_cells_were_made": "The learned potential PET-MAD-S 1.6 cooled 6 melts of about 100 atoms (starting temperature 4200 to 4500 K) at 120 K/ps, with its pressure corrected to DFT's, to 45% of their starting temperature, and then to 300 K in a few ps. VASP, in r²SCAN at one k-point, without spin, then relaxed each glass's atoms and volume at 0 K. So fast a quench leaves more disorder than a real glass has, and the composition may really crystallise or unmix.", "cells": 6, "density": {"method": "The volume that VASP's r²SCAN gave after the learned potential's quench.", "known_error": "Against 31 measured amorphous metals it was 3% high on average, and its root-mean-square error in a change was 9%.", "g_per_cm3": 11.9}, "resistivity": {"method": "Calculated by the Kubo–Greenwood formula, in r²SCAN without spin, by our plane-wave PAW DFT code, at 500 eV on a shifted 3×3×3 mesh. The formula's delta function is broadened to a half-width of 0.1 eV at 1/e of its height. The cells' conductivities are averaged over the axes and then over the cells. The structure is VASP's relaxed one, with no thermal motion, so the temperature enters only by the Fermi function. Spin–orbit coupling, localisation beyond the cell, and a real sample's impurities, voids and surfaces are left out.", "known_error": "It narrowly missed our bar on 93 measured amorphous metals with under 40% of Mn, Fe and Co. It was about 10% low on average, and the root-mean-square error of the logarithm was 26% (32% among films), against 53% for one constant. By a split made afterwards, the 71 that are based on transition metals give 21% against 28%, with 83% of clearly different pairs in the right order, where our bar is 85%. All ten that measure over 300 µΩ cm came out at 0.4 to 0.7 of that. Only one of the 93 held nitrogen, and none was a boride or phosphide of an early transition metal.", "numerical_tests": "In tests on other cells, a 4×4×4 mesh moved seven resistivities by −2 to +7%. In PBEsol, 200 atoms moved three glasses' by about 1%, and raised a better conductor's by 19%. Our own sum on VASP's matrix elements agreed within 3% in three cells, in r²SCAN and PBEsol.", "cautions": ["Some of these results are doubtful; see the notes after them."], "at_300_k_microohm_cm": 169.0, "its_standard_error_over_the_cells": 5.0, "by_cell_microohm_cm": {"1": 178.0, "2": 158.0, "3": 166.0, "4": 172.0, "5": 186.0, "6": 157.0}, "at_other_broadenings_microohm_cm": {"0.05 eV": 176.0, "0.2 eV": 163.0, "0.4 eV": 160.0}, "notes_on_the_results": {"cautions": ["In cells 1 and 5, the program found no broadening at which the conductivity is level at 300 K.", "Among the checked alloys that were calculated at 100 to 200 µΩ cm, one constant did as well as this method (22%), so a small difference from another such alloy may not be real."]}}, "thermal_conductivity": {"method": "The electrons' part is from the same Kubo–Greenwood sums, in r²SCAN without spin, by our plane-wave PAW DFT code. The vibrations' part is by the harmonic theory of Allen and Feldman, in r²SCAN without spin, by our plane-wave PAW DFT code. That relaxed the atoms of cells 1 and 2 again, and found the force constants by perturbation theory, at 500 eV and Γ with the levels smeared by 0.2 eV. They were interpolated to 4×4×4 wavevectors, and the theory's delta function was given a standard deviation of 0.69 to 0.71 meV. The structure is frozen at every temperature. Anharmonicity and the long free paths of sound waves are left out.", "known_error": "It failed our check on 17 totals from laboratories, with a root-mean-square error of the logarithm of 44%, against 42% for a guess from one resistivity for all. Without one paper's three Fe–Sn films, whose values are indirect, those are 27 and 39%. By a split made afterwards, the seven non-magnetic ones, all bulk glasses of Zr or Pd, give 9 and 15%, but are too few to judge by. The electrons' part has the resistivity's error. In five non-magnetic glasses the vibrations' part was 0.4 to 0.8 of what the measured total leaves after the Wiedemann–Franz law. Only room temperature was compared.", "total_at_300_k_w_per_m_k": 5.0, "electrons_part_at_300_k_w_per_m_k": 4.39, "their_lorenz_number_v2_per_k2": 2.47e-08, "vibrations_part_at_300_k_w_per_m_k": 0.61, "total_by_temperature_w_per_m_k": {"100 K": 1.91, "150 K": 2.72, "200 K": 3.49, "250 K": 4.25, "300 K": 5.0, "400 K": 6.48, "500 K": 7.95, "600 K": 9.42}}, "thermopower": {"method": "The same Kubo–Greenwood sums, in r²SCAN without spin, by our plane-wave PAW DFT code.", "known_error": "It isn't converged in the mesh or the broadening, and halving or doubling that flipped its sign in about a third of 270 alloys. In three papers' nine glasses, eight of them based on Ca or Ga, its sign was right, and its root-mean-square error was 4 µV/K, against 6 for guessing zero. It didn't follow their changes with composition.", "at_300_k_microvolt_per_k": 0.1, "its_standard_error_over_the_cells": 0.8, "at_other_broadenings_microvolt_per_k": {"0.05 eV": -1.7, "0.2 eV": 1.5}}, "density_of_states": {"method": "Our sums over the same levels, in r²SCAN without spin, by our plane-wave PAW DFT code, each broadened by exp(−x²/s²) with s = 0.15 eV, and counting both spins.", "known_error": "It wasn't checked against measurements. A measured Sommerfeld coefficient is larger than the bare one, by the electrons' coupling to vibrations and spins.", "at_the_fermi_level_per_ev_and_atom": 0.62, "bare_sommerfeld_coefficient_mj_per_k2_and_mole_of_atoms": 1.5, "by_depth_below_the_fermi_level_per_ev_and_atom": {"0.5 eV": 0.82, "1 eV": 1.12, "1.5 eV": 1.43, "2 eV": 1.43, "2.5 eV": 1.42, "3 eV": 1.45, "3.5 eV": 1.38, "4 eV": 1.08, "4.5 eV": 0.81, "5 eV": 0.58, "5.5 eV": 0.44, "6 eV": 0.37, "6.5 eV": 0.31, "7 eV": 0.25, "7.5 eV": 0.14, "8 eV": 0.09}}, "thermodynamics": {"method": "Our harmonic sums over the modes of cells 1 and 2, in r²SCAN without spin, by our plane-wave PAW DFT code, at constant volume and with no part for electrons or spins.", "known_error": "They weren't checked against measurements. They leave out anharmonicity, expansion, the glass transition and the configurational entropy.", "heat_capacity_j_per_g_k": {"100 K": 0.15, "150 K": 0.203, "200 K": 0.237, "250 K": 0.258, "300 K": 0.273, "400 K": 0.291, "500 K": 0.301, "600 K": 0.306}, "vibrational_entropy_at_300_k_j_per_k_and_mole_of_atoms": 26.7, "zero_point_energy_mev_per_atom": 49.1}, "run_times": ["r²SCAN ground state and Kubo–Greenwood sums in our DFT code, 6 runs (98 to 102 atoms): 150 to 200 s each on 16 vCPUs (AMD EPYC).", "r²SCAN relaxation, perturbation theory and Allen–Feldman sums in our DFT code, 2 runs (98 to 102 atoms): 653 to 669 s each on 16 vCPUs (AMD EPYC)."]}